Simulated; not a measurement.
{"formula": "Hf3Co2Au", "space_group": "P4/mmm", "property": "relaxed structure and formation energy", "method": {"name": "r²SCAN", "program": "our DFT code", "known_error": "On magnetic metals in our tests, it missed measured formation enthalpies by 0.08 eV per atom and volumes by 2% on average. Its competing phases and elements may have used any of our builds. Put on one zero, their energies agreed within 0.13 meV per atom in nine of ten, but about one magnetic run in fifty ended in another state."}, "notes": ["A learned potential took the relaxation's first steps, and DFT finished it. No distortion of lower symmetry was looked for, except any that an order of spins or orbitals brings, so the crystal may be unstable against one.", "The values with spin–orbit coupling rest on a further run, with no atom moved and the spins started along c. All the others leave it out. In our tests on six compounds, our DFT code and VASP differed by 0.01 eV per atom on average in the coupling's effect on the formation energy.", "The hull is built from a list of measured and predicted phases of these elements, in the same method. Most of those were relaxed by a learned potential and then loosely by DFT, which in a few left the potential's cell as it was.", "In our tests the cohesive energies of 22 transition metals missed by 0.4 eV per atom on average, and a compound carries its elements' errors in proportion.", "The states at the Fermi level are averaged over about 0.1 eV.", "A label such as Hf1 counts that element's sites, in the structure's order.", "The formation energy is relative to hcp Hf, ferromagnetic fcc Co (lower in r²SCAN than its usual form) and fcc Au.", "Our list of phases has no other structure of this formula, so none was compared.", "r²SCAN puts the magnetic metals Cr, Fe and Co too low in energy beside many of their compounds, so one that has been made can seem unstable, most of all where that element is among its competing phases. In our tests, the formation energies of CoSb, Co₂P, Zr₂Co, HfCo₂, FeGe, FeSi and Cr₃Si lay about 0.1 to 0.2 eV per atom above measured ones, but those of Pt's alloys with Cr or Fe (CrPt₃, FePt, FePt₃ and Fe₃Pt) lay about as far below.", "r²SCAN can give a metal moments that are too large, or that the real one lacks, and can choose the wrong order."], "caution": "Some of these results are doubtful; see the notes after them.", "structure": {"cell": {"a": 3.188, "c": 10.085}, "sites": [["Hf", "1a", 0, 0, 0], ["Hf", "2g", 0, 0, 0.3127], ["Co", "2h", 0.5, 0.5, 0.1564], ["Au", "1d", 0.5, 0.5, 0.5]], "relaxed_in": "r²SCAN", "before_relaxation": {"source": "a calculated one from the Alexandria database", "space_group": "P4/mmm", "cell": {"a": 3.175, "c": 10.146}, "sites": [["Hf", "1a", 0, 0, 0], ["Hf", "2g", 0, 0, 0.3091], ["Co", "2h", 0.5, 0.5, 0.1545], ["Au", "1d", 0.5, 0.5, 0.5]]}}, "values": {"formation_energy_eV_per_atom": -0.41, "energy_above_hull_meV_per_atom": 59, "cohesive_energy_eV_per_atom": 5.74, "band_gap_eV": 0.0, "states_at_fermi_level_per_eV_per_atom": 0.62, "unenhanced_sommerfeld_coefficient_mJ_per_K2_per_mol_of_atoms": 1.46, "density_g_per_cm3": 13.78, "volume_Å3_per_atom": 17.08, "magnetic_order": "antiferromagnetic", "kind_of_order_is_decided_in_this_method": false, "net_moment_μB_per_formula_unit": 0.0, "formation_energy_with_spin_orbit_eV_per_atom": -0.427, "band_gap_with_spin_orbit_eV": 0.0, "states_at_fermi_level_with_spin_orbit_per_eV_per_atom": 0.62, "dimensions_of_bonding": 3, "is_polar": false, "nearest_neighbours_Å": {"Hf–Co": 2.75, "Hf–Au": 2.94}, "neighbours": {"Hf1": "8 Co at 2.75 Å and 6 Hf (2 at 3.15 and 4 at 3.19 Å)", "Hf2": "4 Co at 2.75 Å, 4 Au at 2.94 Å and 5 Hf (1 at 3.15 and 4 at 3.19 Å)", "Co": "8 Hf at 2.75 Å and 5 Co (1 at 3.15 and 4 at 3.19 Å)", "Au": "8 Hf at 2.94 Å and 4 Au at 3.19 Å"}, "shortest_distances_of_other_pairs_Å": {"Co–Au": 3.47}, "lowest_mixture_of_other_formulas": [{"formula": "HfCo", "space_group": "Pm-3m", "share_of_atoms": 0.667, "formation_energy_eV_per_atom": -0.412, "structure_is_from": "the Materials Project"}, {"formula": "HfAu", "space_group": "P4/nmm", "share_of_atoms": 0.333, "formation_energy_eV_per_atom": -0.584, "structure_is_from": "the Materials Project"}], "energy_above_that_mixture_meV_per_atom": 59}, "notes_on_the_results": {"notes": ["The magnetic order is undecided, since the lowest states are too close to rank with confidence."]}, "run_times": {"relaxation_and_ground_state": ["The learned potential PET-OMat, first guess at the structure, which DFT may not use (6 atoms): 7 s on 4 vCPUs (Intel Xeon).", "Our DFT code, r²SCAN single point, 15 runs: from 14 s (6 atoms, 432 k-points, light settings) to 49 s (6 atoms, 968 k-points, spin-polarised) on 4 vCPUs (Intel Xeon), summing to 7.9 min.", "Our DFT code, r²SCAN single point, 6 runs (spin-polarised): from 9 s (12 atoms, 256 k-points, light settings) to 44 s (12 atoms, 484 k-points) on 16 vCPUs, summing to 2.0 min.", "Our DFT code, r²SCAN relaxation, 3 runs (spin-polarised): from 15 s (6 atoms, 392 k-points, 7 steps) to 40 s (12 atoms, 484 k-points, 5 steps) on 16 vCPUs (AMD EPYC), summing to 70 s.", "Our DFT code, r²SCAN single point with band energies (12 atoms, 484 k-points, bands at 126 k-points, spin-polarised): 83 s on 16 vCPUs (Intel Xeon).", "Our DFT code, r²SCAN single point with density of states (12 atoms, 98 k-points, 784-point k-mesh for the density of states, spin-polarised): 14 s on 16 vCPUs (AMD EPYC).", "Our DFT code, r²SCAN+SOC single point with density of states (12 atoms, 98 k-points, 784-point k-mesh for the density of states): 93 s on 16 vCPUs (Intel Xeon).", "Together these used 2.2 vCPU-hours."]}}